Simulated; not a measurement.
{"material": "amorphous Al₀.₉Sn₀.₁O₁.₅₅ on 4H-SiC", "family": "amorphous insulators on GaN and silicon carbide", "design": {"channel": "4H-SiC", "host": "Al", "guest": "Sn", "share": 0.1, "nitrogen": 0}, "what": "one cell of amorphous Al₀.₉Sn₀.₁O₁.₅₅", "formula": "Al44Sn5O76", "method": "Quenched from the melt with the learned potential PET-MAD, which also gave the vibrations, and relaxed with its cell in r²SCAN (our DFT code). The gap with vibrations is from one snapshot, so its difference from the gap at rest is noisy. A gap is at Γ. It passes over one filled level for every 20 anions, and up to as many empty ones that are spread over fewer than ten atoms. Our DFT code is version 0.2.0, and VASP is version 6.6.1, in our patched build r10. PET-MAD gives forces in two ways, as the gradient of its energy and by a quicker direct prediction, which needn't agree with it. This cell was quenched with the gradient, and the glasses in the method's own check against measurements with the direct forces. The optical permittivity is from r²SCAN in VASP.", "check_against_measurements": {"summary": "Barriers for holes were compared with 18 photoemission values from three groups, mostly of simple oxides on GaN. A change of insulator within one group's values was 0.63 eV off, against 1.03 eV for predicting no change, but among the metal oxides alone it was hardly better than predicting no change. Barriers for electrons failed the same check (1.6 eV off, no better than no change), and oxynitrides, the interface's own dipole and the other properties are unchecked.", "properties": {"barrier for holes": {"bar": "missed, with an error in a change of 0.63 eV, where 0.5 was allowed and predicting no change gives 1.03", "least_change_taken_as_resolved": "0.65 eV"}}, "failed": {"barrier for electrons": "an error in a change of 1.63 eV, against a bar of 0.50 and 1.60 for predicting no change"}}, "known_limit": "Against 12 measured cases on GaN and SiC, ten of this method's conduction edges were within about 0.8 eV, as often high as low. MgO's was about 3 eV too low, and that of an oxide of Al and Ti 1.5 eV too high. So a change in the barrier for electrons between insulators was no better than predicting none.", "caveats": ["By our own rule, a cell is partly crystallised if its cations' strongest Bragg peak is over half a perfect crystal's. Glassy ones have 0.15 to 0.4 of it, and some lie between.", "The hybrid's gaps of these glasses can miss those of real films by about 2 eV either way. Silica's is 9.9 eV against a measured 8.9 (Afanas'ev and Stesmans, 2000), and MgO's barriers on GaN are 2.3 eV for holes and 0.1 for electrons, against a measured 1.2 and 2.8 (Supardan and colleagues, 2019)."], "quench_ps": 14.1, "partly_crystallised": false, "density_g_cm3": 3.636, "optical_permittivity_zz": 2.964, "gap_ev": {"r2scan": 3.076, "hse06": 4.176, "dielectric_dependent_pbe0": 5.798, "dielectric_dependent_pbe0_with_vibrations": 5.797}, "cations": {"Al": {"anions_around": 4.795, "median_bond_angstrom": 1.828}, "Sn": {"anions_around": 5.8, "median_bond_angstrom": 2.055}}, "largest_force_left_ev_angstrom": 0.032, "structure_from_learned_potential": {"lattice_angstrom": [[11.179, 0.0, 0.0], [0.0, 11.179, 0.0], [0.0, 0.0, 11.179]], "sites_fractional": [["O", 0.1312, 0.9191, 0.4845], ["O", 0.1035, 0.1307, 0.9052], ["O", 0.492, 0.2557, 0.6281], ["O", 0.547, 0.5785, 0.9843], ["Al", 0.3419, 0.9447, 0.7401], ["Sn", 0.8369, 0.9489, 0.2834], ["Al", 0.021, 0.4587, 0.364], ["Al", 0.7548, 0.7193, 0.4534], ["O", 0.8797, 0.096, 0.8479], ["O", 0.9879, 0.265, 0.7223], ["Al", 0.3566, 0.339, 0.675], ["Al", 0.648, 0.5517, 0.1107], ["Sn", 0.3241, 0.6402, 0.6499], ["O", 0.6393, 0.2113, 0.8023], ["O", 0.1565, 0.1379, 0.3489], ["O", 0.6973, 0.2598, 0.1935], ["O", 0.6137, 0.7768, 0.3908], ["Al", 0.5854, 0.3708, 0.2874], ["Al", 0.2367, 0.8117, 0.945], ["Al", 0.1205, 0.25, 0.8096], ["O", 0.3396, 0.6897, 0.9697], ["Al", 0.9978, 0.4493, 0.9288], ["Al", 0.4942, 0.4599, 0.8802], ["Al", 0.2301, 0.6006, 0.3399], ["O", 0.682, 0.0151, 0.3643], ["Al", 0.7097, 0.8112, 0.8749], ["Al", 0.978, 0.7987, 0.9743], ["Al", 0.0903, 0.6392, 0.1248], ["O", 0.1365, 0.7945, 0.0766], ["O", 0.2899, 0.265, 0.4897], ["O", 0.9751, 0.3423, 0.2592], ["O", 0.8916, 0.3669, 0.9943], ["O", 0.405, 0.842, 0.4179], ["Al", 0.967, 0.0896, 0.9763], ["O", 0.4452, 0.0835, 0.4094], ["Sn", 0.0885, 0.2115, 0.1963], ["O", 0.85, 0.7822, 0.3271], ["O", 0.532, 0.4859, 0.1909], ["Al", 0.6066, 0.816, 0.1502], ["Sn", 0.6121, 0.1005, 0.1642], ["O", 0.3399, 0.4686, 0.5872], ["O", 0.6397, 0.6999, 0.7997], ["O", 0.3856, 0.575, 0.3768], ["Al", 0.387, 0.5984, 0.1074], ["Al", 0.9245, 0.3969, 0.6603], ["Al", 0.5952, 0.6052, 0.6823], ["Al", 0.6362, 0.319, 0.686], ["O", 0.5818, 0.9947, 0.5582], ["Al", 0.7357, 0.0908, 0.7911], ["O", 0.9928, 0.9462, 0.6887], ["O", 0.4424, 0.604, 0.7816], ["O", 0.1817, 0.457, 0.3857], ["O", 0.0622, 0.125, 0.5635], ["O", 0.703, 0.6935, 0.1557], ["O", 0.7872, 0.842, 0.569], ["O", 0.8864, 0.0274, 0.4415], ["O", 0.6685, 0.3844, 0.4145], ["O", 0.5688, 0.077, 0.9926], ["Al", 0.851, 0.6397, 0.2265], ["O", 0.5127, 0.9436, 0.2215], ["Al", 0.2132, 0.1581, 0.575], ["Al", 0.5265, 0.9551, 0.8946], ["Al", 0.478, 0.6976, 0.42], ["O", 0.7267, 0.9521, 0.1414], ["O", 0.2393, 0.888, 0.2603], ["O", 0.0203, 0.5872, 0.2658], ["O", 0.8045, 0.5843, 0.375], ["Al", 0.2462, 0.0631, 0.9686], ["O", 0.7943, 0.0947, 0.6424], ["O", 0.2587, 0.8133, 0.6647], ["O", 0.2094, 0.6998, 0.4591], ["O", 0.3378, 0.4613, 0.0327], ["O", 0.0084, 0.7252, 0.647], ["O", 0.4861, 0.6697, 0.5752], ["Al", 0.3798, 0.3052, 0.0678], ["O", 0.229, 0.9499, 0.8518], ["O", 0.1993, 0.572, 0.7618], ["O", 0.7737, 0.3672, 0.6272], ["Al", 0.0578, 0.6376, 0.7706], ["Al", 0.9503, 0.1054, 0.6853], ["O", 0.1014, 0.556, 0.9889], ["O", 0.9798, 0.9443, 0.0343], ["Al", 0.0445, 0.039, 0.4249], ["O", 0.9352, 0.6951, 0.0885], ["O", 0.7838, 0.4855, 0.1602], ["O", 0.4409, 0.3439, 0.3539], ["O", 0.3218, 0.0428, 0.6083], ["O", 0.4579, 0.7348, 0.1745], ["Al", 0.2487, 0.8454, 0.4127], ["Al", 0.1098, 0.9295, 0.1573], ["O", 0.2349, 0.2408, 0.7062], ["Al", 0.3729, 0.8715, 0.1756], ["Al", 0.8887, 0.825, 0.6903], ["Al", 0.4892, 0.7089, 0.8915], ["Al", 0.498, 0.1873, 0.8961], ["O", 0.4602, 0.1997, 0.1792], ["O", 0.2521, 0.2889, 0.1848], ["O", 0.7137, 0.6037, 0.5725], ["Al", 0.335, 0.4249, 0.4368], ["Al", 0.7444, 0.9997, 0.5246], ["O", 0.9451, 0.4447, 0.5064], ["O", 0.3378, 0.9273, 0.0335], ["Al", 0.1082, 0.8518, 0.6264], ["O", 0.3583, 0.3998, 0.8184], ["O", 0.5885, 0.8249, 0.9866], ["O", 0.4498, 0.0631, 0.7982], ["O", 0.1323, 0.3705, 0.8984], ["O", 0.5923, 0.4539, 0.7497], ["Al", 0.8449, 0.3353, 0.1409], ["Al", 0.2409, 0.4873, 0.9039], ["O", 0.3423, 0.1881, 0.9632], ["O", 0.0917, 0.7588, 0.8669], ["O", 0.9619, 0.5076, 0.7783], ["Al", 0.7709, 0.4732, 0.4868], ["O", 0.1703, 0.0691, 0.1114], ["O", 0.9341, 0.1745, 0.1097], ["Al", 0.4681, 0.104, 0.5717], ["Al", 0.537, 0.9402, 0.3984], ["Sn", 0.3412, 0.1974, 0.3212], ["O", 0.0126, 0.9789, 0.2702], ["O", 0.5173, 0.3276, 0.9718], ["O", 0.2424, 0.6191, 0.1869], ["O", 0.4423, 0.8439, 0.8145], ["O", 0.8626, 0.7965, 0.8501], ["O", 0.6728, 0.9521, 0.8191]]}, "structure_after_r2scan": {"lattice_angstrom": [[11.235, -0.095, -0.063], [-0.095, 11.336, 0.217], [-0.063, 0.217, 10.751]], "sites_fractional": [["O", 0.1244, 0.9053, 0.5125], ["O", 0.0981, 0.1253, 0.9113], ["O", 0.4914, 0.2596, 0.6281], ["O", 0.5566, 0.5767, 0.9703], ["Al", 0.3423, 0.9437, 0.7321], ["Sn", 0.8528, 0.9685, 0.2585], ["Al", 0.0231, 0.4535, 0.3637], ["Al", 0.7562, 0.7313, 0.442], ["O", 0.8746, 0.0993, 0.8569], ["O", 0.9888, 0.2631, 0.7246], ["Al", 0.3522, 0.3348, 0.6635], ["Al", 0.6522, 0.5584, 0.1007], ["Sn", 0.3229, 0.636, 0.6329], ["O", 0.6437, 0.2153, 0.7996], ["O", 0.1607, 0.1288, 0.3673], ["O", 0.6911, 0.2679, 0.1975], ["O", 0.6158, 0.7848, 0.3651], ["Al", 0.5864, 0.3791, 0.2858], ["Al", 0.25, 0.8138, 0.9473], ["Al", 0.1232, 0.2468, 0.8119], ["O", 0.3494, 0.6927, 0.9793], ["Al", 0.0008, 0.4339, 0.9328], ["Al", 0.4915, 0.4638, 0.8718], ["Al", 0.2118, 0.6006, 0.3365], ["O", 0.6776, 0.03, 0.3527], ["Al", 0.708, 0.8115, 0.884], ["Al", 0.9832, 0.8019, 0.9687], ["Al", 0.0903, 0.6371, 0.1167], ["O", 0.1353, 0.7935, 0.0701], ["O", 0.2925, 0.2702, 0.4879], ["O", 0.9734, 0.3363, 0.2635], ["O", 0.9111, 0.3385, 0.0132], ["O", 0.4071, 0.8452, 0.424], ["Al", 0.9623, 0.0827, 0.988], ["O", 0.4527, 0.0915, 0.4152], ["Sn", 0.0852, 0.2012, 0.2079], ["O", 0.8455, 0.7983, 0.3089], ["O", 0.5355, 0.5009, 0.1906], ["Al", 0.612, 0.8182, 0.1719], ["Sn", 0.6088, 0.1022, 0.1727], ["O", 0.3414, 0.4682, 0.5781], ["O", 0.6339, 0.7159, 0.7895], ["O", 0.3756, 0.5756, 0.3566], ["Al", 0.3877, 0.5918, 0.1233], ["Al", 0.9241, 0.3928, 0.6618], ["Al", 0.5941, 0.6152, 0.6728], ["Al", 0.6333, 0.3289, 0.6809], ["O", 0.5871, 0.9948, 0.5612], ["Al", 0.7347, 0.0942, 0.7892], ["O", 0.9815, 0.9421, 0.7058], ["O", 0.4381, 0.6103, 0.7762], ["O", 0.1799, 0.4508, 0.3835], ["O", 0.0598, 0.1157, 0.5736], ["O", 0.7062, 0.6979, 0.1423], ["O", 0.7872, 0.85, 0.557], ["O", 0.8859, 0.039, 0.4269], ["O", 0.6681, 0.3997, 0.4169], ["O", 0.5619, 0.0787, 0.9927], ["Al", 0.849, 0.6573, 0.219], ["O", 0.5073, 0.9476, 0.2239], ["Al", 0.2093, 0.1565, 0.5651], ["Al", 0.5321, 0.9562, 0.8953], ["Al", 0.4741, 0.701, 0.3889], ["O", 0.7207, 0.958, 0.1346], ["O", 0.2376, 0.8683, 0.2766], ["O", 0.036, 0.5912, 0.2739], ["O", 0.8074, 0.5976, 0.3681], ["Al", 0.2427, 0.0597, 0.9718], ["O", 0.7976, 0.0973, 0.6382], ["O", 0.2677, 0.8119, 0.6594], ["O", 0.2174, 0.6864, 0.4718], ["O", 0.3411, 0.4602, 0.0314], ["O", 0.0, 0.7217, 0.6561], ["O", 0.4878, 0.6631, 0.5531], ["Al", 0.3761, 0.2999, 0.0573], ["O", 0.229, 0.9539, 0.8447], ["O", 0.1979, 0.5718, 0.756], ["O", 0.7734, 0.3764, 0.6309], ["Al", 0.0562, 0.6281, 0.7821], ["Al", 0.9498, 0.1014, 0.6952], ["O", 0.0925, 0.5595, 0.9717], ["O", 0.9741, 0.9362, 0.0437], ["Al", 0.0437, 0.021, 0.4402], ["O", 0.9395, 0.6904, 0.0828], ["O", 0.7859, 0.4898, 0.1484], ["O", 0.4407, 0.3485, 0.3421], ["O", 0.319, 0.0438, 0.5996], ["O", 0.457, 0.7329, 0.1997], ["Al", 0.249, 0.8407, 0.4465], ["Al", 0.1193, 0.9176, 0.169], ["O", 0.2332, 0.2347, 0.704], ["Al", 0.3719, 0.8681, 0.1915], ["Al", 0.8817, 0.8192, 0.6866], ["Al", 0.4899, 0.7111, 0.8897], ["Al", 0.4993, 0.1882, 0.8874], ["O", 0.4555, 0.1971, 0.1735], ["O", 0.2456, 0.2811, 0.1808], ["O", 0.7195, 0.6167, 0.5697], ["Al", 0.3355, 0.4287, 0.4233], ["Al", 0.747, 0.0085, 0.5145], ["O", 0.9438, 0.4484, 0.5048], ["O", 0.3291, 0.926, 0.0434], ["Al", 0.1079, 0.8484, 0.6759], ["O", 0.3555, 0.4, 0.8099], ["O", 0.5834, 0.8245, 0.9939], ["O", 0.4615, 0.0648, 0.7778], ["O", 0.1375, 0.3636, 0.9059], ["O", 0.5883, 0.4623, 0.7385], ["Al", 0.8365, 0.3419, 0.1541], ["Al", 0.2446, 0.4816, 0.8944], ["O", 0.3405, 0.1824, 0.9514], ["O", 0.1012, 0.7697, 0.8505], ["O", 0.9603, 0.4968, 0.7816], ["Al", 0.7734, 0.4873, 0.4882], ["O", 0.1699, 0.0629, 0.122], ["O", 0.9257, 0.1358, 0.1424], ["Al", 0.4741, 0.1019, 0.5913], ["Al", 0.5338, 0.9499, 0.4023], ["Sn", 0.3456, 0.1983, 0.3228], ["O", 0.0275, 0.9559, 0.2875], ["O", 0.5137, 0.3264, 0.9633], ["O", 0.2372, 0.6138, 0.177], ["O", 0.4376, 0.8507, 0.8212], ["O", 0.8588, 0.7903, 0.8555], ["O", 0.6771, 0.9545, 0.8249]]}, "run_times": ["r²SCAN and HSE06 on the channel's crystal in our DFT code (8 atoms): 8 s on 16 vCPUs (Intel Xeon).", "melt and quench of the insulator on the channel with PET-MAD, 10 runs (292 atoms): 1,385 to 2,320 s each on 16 vCPUs (AMD EPYC).", "r²SCAN relaxation of the stack in our DFT code, 10 runs (388 atoms): 195 to 873 s each on 16 vCPUs (AMD EPYC, Intel Xeon).", "melt, quench and vibrations of the glass with PET-MAD, on its energy's gradient, 6 runs (125 atoms): 2,498 to 5,514 s each on 4 vCPUs (AMD EPYC, Intel Xeon).", "r²SCAN relaxation of the glass in our DFT code, 6 runs (125 atoms): 71 to 887 s each on 16 vCPUs (AMD EPYC, Intel Xeon).", "levels of the glass in our DFT code, once with HSE06 and twice with dielectric-dependent PBE0, 6 runs (125 atoms): 195 to 324 s each on 16 vCPUs (AMD EPYC)."]}